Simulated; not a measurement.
{"formula": "B4C", "space_group": "R-3m", "property": "self-trapping of a carrier as a small polaron", "of": {"carrier": "electron"}, "method": {"name": "r²SCAN supercell at one k-point, searched from several distortions in PBEsol, with the carrier's self-interaction avoided by taking its energy from an orbital of the distorted, neutral cell and its forces from a run with a twentieth of it, and corrected for the cell's size", "program": "VASP 6.6.1, with our DFT code for the permittivities, and pydefect 0.10.1 for the correction", "known_error": "In 34 cases in oxides and halides, of which only three were free holes, it agreed with measurement on whether a carrier traps itself."}, "notes": ["A starting distortion around a single atom was calculated for B, and for no other element.", "The remaining notes are on the crystal's structure and ground state.", "A real form can lie above another if it is made at high pressure or temperature. DFT can also misrank two forms, as r²SCAN puts rutile above anatase, and hcp Co above bcc.", "The gap in r²SCAN is typically 20 to 30% too narrow, by our tests."], "values": {"trapping_energy_eV": 0.0}, "structure": {"cell": {"a": 5.632, "c": 12.076}, "sites": [["B", "18h", 0.1079, 0.8921, 0.3861], ["B", "18h", 0.166, 0.834, 0.1404], ["C", "3a", 0, 0, 0], ["C", "6c", 0, 0, 0.1098]], "relaxed_in": "r²SCAN", "starting_structure": "a calculated one from the Alexandria database"}, "ground_state": {"method": "r²SCAN", "program": "our DFT code", "energy_above_hull_meV_per_atom": 78, "magnetic_order": "none"}, "notes_on_the_results": {"notes": ["The supercell has 120 atoms, and its images lie 10.3 Å apart. In that cell, at one mean-value k-point, away from Γ, VASP relaxed four starting distortions with PBEsol, in which none bound the electron, and then the likeliest of them with r²SCAN. In r²SCAN, at that k-point, the undistorted cell's lowest empty orbital is 52% on B and 48% on C, counting only what lies within spheres about the atoms, which would miss much of it if it is s-like.", "No self-trapped electron was found. Held on a single C (one with 2 C neighbours), it costs 0.37 eV more than a free electron at the conduction-band bottom, and is on the verge of spreading out. So the trapping energy is given as 0. A large polaron, wider than the cell, isn't ruled out.", "The remaining notes are on the crystal's structure and ground state.", "The crystal lies 78 meV per atom above another structure of this formula, one from the Materials Project in space group Cm."]}, "run_times": {"this_property": ["Our DFT code, r²SCAN single point (15 atoms, 80 k-points): 3 s on 4 vCPUs (AMD EPYC).", "Our DFT code, r²SCAN DFPT Γ-point phonons, permittivity and Born charges with their ground state (15 atoms, 175 k-points, further k-points of its own for the field's response): 18 s on 16 vCPUs (AMD EPYC).", "pydefect, finite-size charge corrections: 4 s on 4 vCPUs (AMD EPYC)."]}}